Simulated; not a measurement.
{"formula": "Zr3RhIrAuZn3", "space_group": "P-6", "property": "Bader charges", "method": {"name": "r²SCAN, with Bader's analysis of the density", "program": "our DFT code", "known_error": "In our tests on over 100 crystals, our DFT code's and VASP's mean charges of an element differed by 0.01 e in the median, and by about 0.3 e at most, in perchlorates, where our DFT code's match a calculation with all the electrons."}, "notes": ["A Bader charge is not an oxidation state: in a salt it's usually smaller, and in an alloy it also counts how the atoms share the space.", "Our own script averages the atoms' charges, and gives any maximum of the density on a bond between two like atoms of a non-metal or metalloid to those atoms.", "Electrons between the atoms, as in an electride, count as an atom's unless the density has a maximum there.", "The values leave out spin–orbit coupling."], "values": {"mean_charges_e": {"Zr": 1.65, "Rh": -1.63, "Ir": -1.95, "Au": -1.28, "Zn": -0.04}, "mean_basin_volumes_Å3": {"Zr": 13.9, "Rh": 22.3, "Ir": 24.2, "Au": 22.9, "Zn": 14.7}}, "structure": {"cell": {"a": 7.301, "c": 3.361}, "sites": [["Zr", "3j", 0.0719, 0.3349, 0], ["Rh", "1b", 0, 0, 0.5], ["Ir", "1d", "1/3", "2/3", 0.5], ["Au", "1e", "2/3", "1/3", 0], ["Zn", "3k", 0.3916, 0.332, 0.5]], "relaxed_in": "r²SCAN", "starting_structure": "a calculated one from the Open Quantum Materials Database"}, "ground_state": {"method": "r²SCAN", "program": "our DFT code", "energy_above_hull_meV_per_atom": 12, "magnetic_order": "none"}, "run_times": {"this_property": ["Our DFT code, r²SCAN single point with Bader charges (9 atoms, 735 k-points): 42 s on 4 vCPUs (AMD EPYC)."]}}